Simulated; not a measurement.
{"formula": "SrCl2", "space_group": "Fm-3m", "property": "a first look at the mean thermal expansion and, from orthorhombic up, each axis's", "method": {"name": "quasi-harmonic phonons in a learned potential, starting from the crystal as relaxed in r²SCAN+rVV10", "program": "the learned potential PET-MAD", "settings": {"potential": "PET-MAD"}, "run_in": "PET-MAD", "by_quantity": ["bulk modulus: PET-MAD, Reuss's bound at 300 K, on a structure that the potential relaxed and DFT didn't", "Grüneisen parameter, linear thermal expansion: PET-MAD, quasi-harmonic to first order, on a structure that the potential relaxed and DFT didn't, at 300 K", "heat capacity: PET-MAD, quasi-harmonic to first order, at constant pressure, on a structure that the potential relaxed and DFT didn't, at 300 K"], "in_general": "The potential, not DFT, relaxes the crystal, whose phonons are calculated with it pulled and pushed. Grüneisen's relation gives the expansion, at the volume of 0 K. A potential's phonons can change erratically with strain. Which axis expands most is often wrong. The potential gives the forces and stresses. Our own scripts relax the crystal and take its compliance and force constants by finite differences, phonopy interpolates those, and the scripts sum over the modes.", "caveats": ["This first-order formula was chosen here over the full quasi-harmonic one because it matched measured expansions better, and this crystal may have been among those compared."]}, "values": {"mean_linear_thermal_expansion_at_300_K_by_a_learned_potential_in_10⁻⁶/K": 23.6, "mean_linear_thermal_expansion_from_300_to_1000_K_by_a_learned_potential_in_10⁻⁶/K": null, "mean_Grüneisen_parameter_at_300_K_by_a_learned_potential": 1.93, "thermal_pressure_coefficient_at_300_K_by_a_learned_potential_in_MPa/K": 2.68, "Reuss_bulk_modulus_at_300_K_by_a_learned_potential_in_GPa": "35.3 (and 38.9 at 0 K without vibrations)", "heat_capacity_at_constant_pressure_at_300_K_by_a_learned_potential_in_J/(K·mol_of_atoms)": 25.0, "thermal_expansion_along_a_at_300_K_by_a_learned_potential_in_10⁻⁶/K": 23.6, "thermal_expansion_along_b_at_300_K_by_a_learned_potential_in_10⁻⁶/K": 23.6, "thermal_expansion_along_c_at_300_K_by_a_learned_potential_in_10⁻⁶/K": 23.6}, "structure": {"cell": {"a": 6.95}, "sites": [["Sr", "4a", 0, 0, 0], ["Cl", "8c", 0.25, 0.25, 0.25]], "relaxed_in": "r²SCAN+rVV10", "starting_structure": "a measured one from the Crystallography Open Database"}, "notes_on_the_results": {"notes": ["Thermal expansion, quasi-harmonic to first order, in the learned potential PET-MAD, which learned r²SCAN. The potential itself relaxed the crystal, to 28.45 Å³ per atom, and every value here is for that structure, which DFT didn't relax. The phonons are on a dense mesh, with the crystal pulled and pushed a little. It leaves out electrons, spins, defects, melting and other changes of phase, and any anharmonicity beyond the modes' shift with strain.", "At 300 K the mean linear coefficient is 23.6 × 10⁻⁶/K. The mean coefficient is 18.1 at 100 K, 22.6 at 200 K, 24.0 at 400 K, 24.2 at 500 K and 24.4 at 700 K. By 1000 K its mean length has changed by over 1.7%, beyond which this first-order theory isn't trusted. At face value, and if the crystal stays solid, it gives an average of 24.3 from 300 to 1000 K, which isn't counted as a result. The modes and the stiffness are kept as at 0 K, so a real crystal's coefficient usually rises further when hot.", "At 300 K the coefficient is the mean Grüneisen parameter, 1.93, times the heat capacity, 1.39 J/(K cm³), over three times the bulk modulus, 37.8 GPa by Reuss's bound, all at the volume that zero-point motion gives at 0 K. The first two multiply to the thermal pressure coefficient, by which the pressure rises at fixed volume: 2.68 MPa/K.", "The lowest third of the modes, at 78 cm⁻¹ on average and with 57% of their kinetic energy on Sr, have a Grüneisen parameter of 1.90, and add 8.0 × 10⁻⁶/K to the mean coefficient. For the middle third (134 cm⁻¹, 64% on Cl) those are 2.21 and 9.1, and for the highest (189 cm⁻¹, 92% on Cl) 1.67 and 6.6.", "Zero-point motion changes the static crystal's volume by +0.69%, and warming to 300 K by a further +1.60%. That takes the bulk modulus from the static crystal's 38.9 GPa to 35.3. The heat capacity at 300 K is 24.0 J/(K·mol of atoms) at constant volume, and 25.0 at constant pressure."]}, "run_times": {"this_calculation": ["The learned potential PET-MAD, relaxation (3 atoms): 17 s on 4 vCPUs (AMD EPYC).", "The learned potential PET-MAD, relaxation, and quasi-harmonic phonons in supercells (3-atom unit cell): 40 s on 4 vCPUs (AMD EPYC).", "Together these used 3.8 vCPU-minutes."]}}